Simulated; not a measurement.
{"formula": "ScMg2Pt", "space_group": "F-43m", "property": "orbital make-up of the electronic states", "method": {"name": "r²SCAN, with Löwdin's projections of the states", "program": "our DFT code", "known_error": "In our tests on 61 crystals, our DFT code and VASP agreed within 0.05 eV on a centre and 1 point on a share nine times in ten, but another choice of orbitals often changes a share by 10 to 60% of itself, and typically moves a centre by 0.1 eV, or by 0.3 for an early metal's d and 0.7 for a metal's p."}, "notes": ["Our DFT code projects the states on free atoms' orbitals, made orthogonal by Löwdin's method, and our own script averages over energy, so counts and shares are approximate.", "A shell's centre is the mean energy of the middle 80% of its filled states, over all its element's atoms, and its marks are the means around their 10% and 90% points. Its count includes its share of the bonds, so a formally empty shell has one too.", "Energies are from the Fermi level, and states are counted down to −12 eV, or −17 for Sc 3d. A shell may have gaps between its marks, so its centre is a mean and needn't be a level. Weight in a distant band can pull a mark far out, and the centre too.", "Densities of states are of both spins, and are converged to about 5%, except beside narrow peaks and in dips. Those at the Fermi level are averaged over about 0.1 eV, so beside a steep edge they take in its tail.", "The rest of the states lies in shells that aren't named, such as most elements' outer s, or in no orbital, as between the atoms. Most metals' empty p shells aren't projected on, so their neighbours' counts and shares take in part of that weight.", "The d shell of Sc is wide enough to take in part of the neighbours' states, so its weight in the filled states and at the Fermi level can be too high.", "These states are calculated without spin–orbit coupling, which would split Pt 5d."], "values": {"filled_shells": {"Sc 3d": {"electrons_per_atom": 2.1, "centre_eV": -1.8, "lower_mark_eV": -4.2, "upper_mark_eV": -0.1}, "Pt 5d": {"electrons_per_atom": 9.2, "centre_eV": -3.39, "lower_mark_eV": -4.1, "upper_mark_eV": -2.6}}, "states_at_the_fermi_level_per_eV_per_atom": 0.68, "mean_states_per_eV_per_atom_in_ranges_from_the_fermi_level": {"−1.5 to 0 eV": 0.5, "−0.3 to 0 eV": 0.73, "0 to 0.3 eV": 0.7, "0 to 1.5 eV": 0.32}, "shares_at_the_fermi_level_percent": {"Sc 3d": 58, "Pt 5d": 6, "the rest": 37}, "states_at_the_fermi_level_per_eV_per_atom_of_its_element": {"Sc 3d": 1.58, "Pt 5d": 0.15}}, "structure": {"cell": {"a": 6.625}, "sites": [["Sc", "4a", 0, 0, 0], ["Mg", "4b", 0.5, 0.5, 0.5], ["Mg", "4c", 0.25, 0.25, 0.25], ["Pt", "4d", 0.75, 0.75, 0.75]], "relaxed_in": "r²SCAN", "starting_structure": "a calculated one from the Open Quantum Materials Database"}, "ground_state": {"method": "r²SCAN", "program": "our DFT code", "energy_above_hull_meV_per_atom": 75, "magnetic_order": "none"}, "notes_on_the_results": {"notes": ["Within 1.5 eV of the Fermi level the density of states, per eV and atom and averaged over about 0.1 eV, is highest (0.75) at −0.20 eV. It stays above half of that from −0.88 to +0.38 eV. Within 1.5 eV of the Fermi level it is lowest (0.071) at +0.55 eV.", "The remaining notes are on the crystal's structure and ground state.", "Another structure of this formula, one from Alexandria in space group Cmcm, lies 56 meV per atom below the crystal."]}, "run_times": {"this_property": ["Our DFT code, r²SCAN single point with density of states (4 atoms, 9×9×9 k-mesh, 17×17×17 k-mesh for the density of states): 31 s on 4 vCPUs (Intel Xeon)."]}}